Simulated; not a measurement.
{"material": "TaAl₃ on AlGaN₂(10-10)", "family": "contacts to nitride semiconductors", "design": {"semiconductor": "AlGaN2", "face": "(10-10)", "contact": "TaAl3"}, "name": "TaAl₃ on AlGaN₂(10-10)", "semiconductor": "AlGaN2", "semiconductor_face": "(10-10)", "contact": "TaAl3", "contact_structure": "relaxed from COD 4312726", "contact_space_group": "I4/mmm", "spin": "none, so any magnetic order is left out", "terminating_element": null, "segregated_element": null, "method": "Periodic cells of alternating semiconductor and contact, each with two interfaces and its own orientation of the contact, which takes the strain. The learned potential PET-MAD chose each cell's endings and arrangement. Our DFT code then relaxed all but the semiconductor's middle in r²SCAN (PAW, 480 eV). A barrier joins r²SCAN's Fermi level to the bulk's HSE06 band edges through the electrostatic potential in that middle, with spin–orbit coupling in the valence edge. It is the named face's, and the interface energy is the mean of that face's and the opposite one's. The interface energy is against the bulk semiconductor and the strained contact, whose strain energy is the learned potential's, at the chemical potentials given, which are in the middle of any range that is left free, and against the pure element for any added atoms. That with no reservoir has each cell at the potentials that favour it least, of those that the two crystals allow with the difference between the two mixed elements held as given. A relaxation has settled once its forces are under 0.12 eV/Å and the next step promises under 0.03 eV, or once they are under 0.35 eV/Å and two steps have gained under 0.03 eV.", "check_against_measurements": {"summary": "This method failed its comparison with measurements on such contacts. Against published electron barriers of 13 contacts on GaN and AlN, it was 1.16 eV off (root mean square), though studies of n-type and p-type layers differ by more than that among themselves. Within one study, the difference between two contacts was 1.00 eV off, which is worse than the 0.42 eV of predicting none. AlGaN₂, BN, most compounds and interface energies are unchecked. That comparison came before the search was made to favour stoichiometric faces, and a rerun of most of its cases was still worse than predicting none. The calculated gaps of GaN and AlN are 3.15 and 5.61 eV, against a measured 3.43 (Liu et al., MRS Proceedings) and 6.02 (Physical Review B 82, 075208, 2010). So these values are this method's, and aren't known to be a real contact's.", "properties": {}}, "notes": ["with one cell, the barrier is that of the arrangement found, and another search could give a different one", "this face is nonpolar, but the ordered crystal's two sides differ, so the barrier is one side's, and is rough, as the potential's slope in the semiconductor's middle is followed in a straight line to the face", "every interface is clean and at 0 K; the search lets the outer 3 to 4 Å of each crystal mix, which for a reactive metal can take up most or all of the contact, as that may be only 11 Å thick", "the search is short and can miss the lowest arrangement, and the barriers have no image lowering or band bending", "the k-mesh is shifted to leave out the zone's centre, so states at a band's very edge aren't sampled; a negative barrier means that the Fermi level lies in the band, and its size is rough", "VASP supplied the band edges' small steps from the k-mesh to the true extrema, and the spin–orbit shift", "the two mixed elements' chemical potentials differ as the energies of formation of AlN and GaN do, or as nearly as the contact allows", "in choosing the cells, any more or less N than a stoichiometric face has was priced at whichever end of the semiconductor's range of chemical potentials favours it least", "AlGaN₂ is an ordered crystal, which stands for the alloy with equal parts"], "electron_barrier_eV": 1.22, "hole_barrier_eV": 2.96, "hse06_band_gap_eV": 4.18, "interface_energy_J_per_m2": 1.67, "interface_energy_with_no_reservoir_J_per_m2": 1.67, "values_are": "means over the cells", "cells_without_a_result": 0, "barrier_standard_error_eV": 0.27, "barrier_standard_error_is": "from the 0.27 eV by which such a contact's cells usually scatter", "chemical_potentials_against_the_elements_eV": {"Al": -0.49, "Ga": 0.0, "N": -2.02, "Ta": 0.0}, "cells": [{"contact_face": "(110)", "contact_strains_percent": [6.7, -2.3], "area_angstrom2": 48.1, "formula": "Al54Ga21N50Ta11", "electron_barrier_eV": 1.22, "hole_barrier_eV": 2.96, "interface_energy_J_per_m2": 1.67, "rough_electron_barrier_at_the_opposite_face_eV": 1.54, "k_mesh": [6, 4, 1], "largest_force_eV_per_angstrom": 0.124, "relaxation_settled": true, "thickest_mixed_layer_angstrom": 0.0, "contact_atoms": 40, "contact_atoms_over_3.6_angstrom_from_the_semiconductors": 23, "structure_from_the_learned_potential": {"lattice_angstrom": [[0.0, 5.098, 0.0], [-9.436, 0.0, 0.0], [0.364, 1.444, 35.566]], "species": ["Al", "Al", "Al", "Al", "Ta", "Al", "Al", "Ta", "Al", "Al", "Al", "Al", "N", "Al", "N", "N", "N", "Al", "Al", "N", "Al", "N", "Ga", "Ga", "N", "Ga", "N", "Al", "N", "Al", "N", "Al", "N", "Ga", "N", "Ga", "N", "Ga", "N", "Al", "N", "Al", "N", "Al", "N", "Ga", "N", "Ga", "N", "Ga", "N", "Al", "N", "Al", "N", "Al", "N", "Ga", "N", "Ga", "N", "Ga", "N", "Al", "N", "Al", "N", "Al", "N", "Ga", "N", "Ga", "N", "Ga", "N", "Al", "N", "Al", "N", "Al", "N", "Ga", "N", "Ga", "N", "Ga", "N", "Al", "Al", "Al", "N", "N", "N", "N", "Ga", "N", "N", "Ga", "Ga", "Al", "N", "Al", "Al", "N", "N", "N", "N", "Al", "N", "Ta", "Ta", "Ta", "Al", "Al", "Al", "Al", "Ta", "Al", "Ta", "Al", "Al", "Al", "Al", "Al", "Al", "Al", "Ta", "Ta", "Al", "Al", "Al", "Al", "Al", "Al", "Ta", "Ta"], "cartesian_positions_angstrom": [[-9.09, 4.852, -13.883], [-6.687, 0.935, -13.745], [-2.004, 3.512, -13.766], [-4.326, 2.152, -13.662], [-6.666, 3.461, -12.565], [-9.167, 2.42, -12.553], [-4.21, 4.587, -12.319], [-1.934, 0.951, -12.398], [-9.056, 5.049, -11.239], [-6.334, 0.61, -11.124], [-1.85, 3.223, -10.624], [-4.666, 2.581, -10.574], [-1.373, 5.07, -10.558], [-7.703, 2.649, -10.265], [-7.896, 0.819, -10.108], [-4.714, 3.21, -8.744], [-1.584, 3.154, -8.709], [-1.536, 5.074, -8.656], [-4.726, 5.099, -8.61], [-7.865, 3.286, -8.556], [-7.867, 5.15, -8.443], [-3.13, 0.572, -7.786], [-3.139, 2.533, -7.771], [-0.036, 2.539, -7.728], [-6.252, 0.61, -7.659], [-6.253, 2.57, -7.706], [-0.043, 0.586, -7.663], [-6.279, 0.009, -5.853], [-6.282, 3.22, -5.908], [-3.141, 0.005, -5.913], [-3.15, 3.202, -5.951], [-9.449, 0.001, -5.865], [-9.443, 3.208, -5.916], [-7.864, 2.55, -4.994], [-7.864, 0.584, -4.994], [-4.718, 2.55, -4.994], [-4.718, 0.584, -4.994], [-1.573, 2.55, -4.994], [-1.573, 0.584, -4.994], [-4.718, 0.012, -3.178], [-4.718, 3.217, -3.178], [-1.573, 0.012, -3.178], [-1.573, 3.217, -3.178], [-7.864, 0.012, -3.178], [-7.864, 3.217, -3.178], [-6.291, 2.55, -2.27], [-6.291, 0.584, -2.27], [-3.145, 2.55, -2.27], [-3.145, 0.584, -2.27], [-9.436, 2.55, -2.27], [-9.436, 0.584, -2.27], [-3.145, 0.012, -0.454], [-3.145, 3.217, -0.454], [-9.436, 0.012, -0.454], [-9.436, 3.217, -0.454], [-6.291, 0.012, -0.454], [-6.291, 3.217, -0.454], [-4.718, 2.55, 0.454], [-4.718, 0.584, 0.454], [-1.573, 2.55, 0.454], [-1.573, 0.584, 0.454], [-7.864, 2.55, 0.454], [-7.864, 0.584, 0.454], [-1.573, 0.012, 2.27], [-1.573, 3.217, 2.27], [-7.864, 0.012, 2.27], [-7.864, 3.217, 2.27], [-4.718, 0.012, 2.27], [-4.718, 3.217, 2.27], [-3.145, 2.55, 3.178], [-3.145, 0.584, 3.178], [-9.436, 2.55, 3.178], [-9.436, 0.584, 3.178], [-6.291, 2.55, 3.178], [-6.291, 0.584, 3.178], [-9.436, 0.012, 4.994], [-9.436, 3.217, 4.994], [-6.291, 0.012, 4.994], [-6.291, 3.217, 4.994], [-3.145, 0.012, 4.994], [-3.145, 3.217, 4.994], [-1.574, 2.552, 5.912], [-1.573, 0.58, 5.937], [-7.872, 2.556, 5.885], [-7.882, 0.594, 5.885], [-4.707, 2.553, 5.888], [-4.702, 0.592, 5.88], [-4.66, 5.112, 7.65], [-7.914, 5.119, 7.656], [-1.584, 5.097, 7.738], [-4.674, 3.221, 7.746], [-7.9, 3.228, 7.754], [-1.57, 3.202, 7.784], [-6.291, 0.636, 8.392], [-6.282, 2.575, 8.552], [-0.018, 0.574, 8.677], [-3.14, 0.555, 8.68], [-0.015, 2.54, 8.68], [-3.123, 2.527, 8.719], [-6.25, 5.135, 10.073], [-6.258, 3.269, 10.452], [-0.008, 5.118, 10.484], [-3.206, 5.056, 10.506], [-3.103, 3.139, 10.624], [-0.043, 3.191, 10.626], [-7.742, 0.593, 11.116], [-4.843, 0.645, 11.141], [-4.744, 2.508, 11.381], [-1.619, 0.552, 11.442], [-7.831, 2.561, 11.657], [-1.498, 2.499, 11.959], [-6.258, 4.93, 12.638], [-1.684, 5.042, 13.445], [-3.943, 3.679, 13.751], [-8.716, 1.094, 13.75], [-6.259, 2.374, 13.859], [-8.753, 3.684, 14.862], [-1.674, 2.386, 14.818], [-4.012, 1.078, 15.09], [-6.366, 4.901, 15.214], [-8.752, 1.151, 16.334], [-3.968, 3.637, 16.411], [-1.642, 4.936, 16.284], [-6.336, 2.365, 16.488], [-3.957, 1.093, 17.752], [-8.72, 3.692, 17.605], [-1.615, 2.394, 17.641], [-6.35, 4.941, 17.795], [-1.619, 4.945, 19.022], [-6.33, 2.387, 19.112], [-3.957, 3.647, 19.165], [-8.711, 1.145, 19.027], [-6.324, 4.93, 20.413], [-1.614, 2.391, 20.38], [-3.965, 1.107, 20.439], [-8.708, 3.693, 20.313]]}, "structure_relaxed_in_r2scan": {"lattice_angstrom": [[0.0, 5.098, 0.0], [-9.436, 0.0, 0.0], [0.364, 1.384, 35.569]], "species": ["Al", "Al", "Al", "Al", "Ta", "Al", "Al", "Ta", "Al", "Al", "Al", "Al", "N", "Al", "N", "N", "N", "Al", "Al", "N", "Al", "N", "Ga", "Ga", "N", "Ga", "N", "Al", "N", "Al", "N", "Al", "N", "Ga", "N", "Ga", "N", "Ga", "N", "Al", "N", "Al", "N", "Al", "N", "Ga", "N", "Ga", "N", "Ga", "N", "Al", "N", "Al", "N", "Al", "N", "Ga", "N", "Ga", "N", "Ga", "N", "Al", "N", "Al", "N", "Al", "N", "Ga", "N", "Ga", "N", "Ga", "N", "Al", "N", "Al", "N", "Al", "N", "Ga", "N", "Ga", "N", "Ga", "N", "Al", "Al", "Al", "N", "N", "N", "N", "Ga", "N", "N", "Ga", "Ga", "Al", "N", "Al", "Al", "N", "N", "N", "N", "Al", "N", "Ta", "Ta", "Ta", "Al", "Al", "Al", "Al", "Ta", "Al", "Ta", "Al", "Al", "Al", "Al", "Al", "Al", "Al", "Ta", "Ta", "Al", "Al", "Al", "Al", "Al", "Al", "Ta", "Ta"], "cartesian_positions_angstrom": [[-9.068, 4.833, -13.872], [-6.681, 0.922, -13.753], [-1.987, 3.513, -13.74], [-4.306, 2.138, -13.705], [-6.657, 3.444, -12.589], [-9.151, 2.425, -12.536], [-4.165, 4.514, -12.342], [-1.918, 0.953, -12.393], [-9.039, 5.079, -11.253], [-6.301, 0.581, -11.131], [-1.84, 3.219, -10.637], [-4.65, 2.532, -10.569], [-1.327, 5.045, -10.532], [-7.686, 2.652, -10.292], [-7.869, 0.819, -10.112], [-4.713, 3.237, -8.736], [-1.587, 3.154, -8.69], [-1.531, 5.072, -8.661], [-4.737, 5.138, -8.649], [-7.863, 3.279, -8.561], [-7.866, 5.15, -8.459], [-3.138, 0.574, -7.778], [-3.143, 2.543, -7.78], [-0.033, 2.542, -7.738], [-6.254, 0.62, -7.648], [-6.255, 2.58, -7.717], [-0.036, 0.591, -7.654], [-6.279, 0.013, -5.868], [-6.283, 3.222, -5.894], [-3.144, 0.006, -5.932], [-3.151, 3.202, -5.933], [-9.449, 0.001, -5.876], [-9.441, 3.208, -5.901], [-7.864, 2.55, -4.994], [-7.864, 0.584, -4.994], [-4.718, 2.55, -4.994], [-4.718, 0.584, -4.994], [-1.573, 2.55, -4.994], [-1.573, 0.584, -4.994], [-4.718, 0.012, -3.178], [-4.718, 3.217, -3.178], [-1.573, 0.012, -3.178], [-1.573, 3.217, -3.178], [-7.864, 0.012, -3.178], [-7.864, 3.217, -3.178], [-6.291, 2.55, -2.27], [-6.291, 0.584, -2.27], [-3.145, 2.55, -2.27], [-3.145, 0.584, -2.27], [-9.436, 2.55, -2.27], [-9.436, 0.584, -2.27], [-3.145, 0.012, -0.454], [-3.145, 3.217, -0.454], [-9.436, 0.012, -0.454], [-9.436, 3.217, -0.454], [-6.291, 0.012, -0.454], [-6.291, 3.217, -0.454], [-4.718, 2.55, 0.454], [-4.718, 0.584, 0.454], [-1.573, 2.55, 0.454], [-1.573, 0.584, 0.454], [-7.864, 2.55, 0.454], [-7.864, 0.584, 0.454], [-1.573, 0.012, 2.27], [-1.573, 3.217, 2.27], [-7.864, 0.012, 2.27], [-7.864, 3.217, 2.27], [-4.718, 0.012, 2.27], [-4.718, 3.217, 2.27], [-3.145, 2.55, 3.178], [-3.145, 0.584, 3.178], [-9.436, 2.55, 3.178], [-9.436, 0.584, 3.178], [-6.291, 2.55, 3.178], [-6.291, 0.584, 3.178], [-9.436, 0.012, 4.994], [-9.436, 3.217, 4.994], [-6.291, 0.012, 4.994], [-6.291, 3.217, 4.994], [-3.145, 0.012, 4.994], [-3.145, 3.217, 4.994], [-1.573, 2.552, 5.926], [-1.571, 0.584, 5.918], [-7.871, 2.561, 5.909], [-7.882, 0.601, 5.872], [-4.709, 2.557, 5.909], [-4.703, 0.598, 5.862], [-4.66, 5.127, 7.654], [-7.921, 5.141, 7.67], [-1.58, 5.112, 7.748], [-4.681, 3.232, 7.733], [-7.897, 3.246, 7.745], [-1.569, 3.215, 7.755], [-6.294, 0.665, 8.371], [-6.286, 2.608, 8.598], [-0.018, 0.608, 8.671], [-3.138, 0.569, 8.649], [-0.02, 2.571, 8.7], [-3.118, 2.538, 8.728], [-6.241, 5.167, 10.064], [-6.278, 3.309, 10.463], [-0.01, 5.144, 10.514], [-3.218, 5.043, 10.5], [-3.106, 3.136, 10.57], [-0.059, 3.252, 10.576], [-7.706, 0.6, 11.108], [-4.839, 0.666, 11.096], [-4.734, 2.517, 11.355], [-1.655, 0.511, 11.452], [-7.934, 2.515, 11.688], [-1.437, 2.435, 11.998], [-6.257, 4.813, 12.575], [-1.689, 5.002, 13.435], [-3.932, 3.607, 13.728], [-8.731, 1.026, 13.768], [-6.272, 2.279, 13.831], [-8.719, 3.61, 14.86], [-1.672, 2.329, 14.821], [-4.011, 1.012, 15.068], [-6.329, 4.818, 15.158], [-8.719, 1.079, 16.344], [-3.96, 3.58, 16.39], [-1.632, 4.885, 16.273], [-6.314, 2.297, 16.467], [-3.948, 1.03, 17.73], [-8.714, 3.63, 17.637], [-1.603, 2.333, 17.645], [-6.335, 4.87, 17.75], [-1.618, 4.884, 19.032], [-6.326, 2.314, 19.102], [-3.961, 3.584, 19.132], [-8.705, 1.077, 19.036], [-6.311, 4.847, 20.386], [-1.627, 2.339, 20.392], [-3.962, 1.033, 20.405], [-8.711, 3.628, 20.333]]}}], "run_times": ["structure search with the learned potential PET-MAD, 2 runs (136 to 152 atoms): 586 to 888 s each on 16 vCPUs (AMD EPYC).", "r²SCAN relaxation in our DFT code (136 atoms): 314 s on 16 vCPUs (AMD EPYC).", "r²SCAN single point in our DFT code (136 atoms): 564 s on 16 vCPUs (AMD EPYC)."]}